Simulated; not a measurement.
{"formula": "SnS", "space_group": "Cmcm", "property": "shifts of the vibrations at Γ with pressure", "method": {"name": "harmonic modes at Γ, from force constants by displacements in r²SCAN+rVV10, in cells with 1% less and more volume, with the shape and atoms relaxed", "program": "The DFT code, with our own scripts for the modes and their slopes", "known_error": "In our tests on 14 insulators without moments, half of 62 measured slopes, all under 10 cm⁻¹ per GPa, were met within 0.4, and nine in ten within 1.1."}, "notes": ["A Grüneisen parameter is −d ln ν/d ln V, and a slope is that times the frequency over the bulk modulus, both at zero pressure and 0 K.", "A line whose frequency is imaginary or zero is given no shift.", "Under 50 cm⁻¹ neither a Grüneisen parameter nor a slope counts as a value, since a small error in the forces can change them much.", "In our tests, two codes' Grüneisen parameters differed by up to 0.15 for lines above 170 cm⁻¹, and mostly by up to 0.4 for those from 90 to 150, and none under 90 was compared. For a line near 90 cm⁻¹ that pressure softens fast, they were −5.9 and −4.4.", "Polar modes are taken at their transverse frequencies.", "A negative frequency is an imaginary one.", "The values leave out spin–orbit coupling.", "The remaining notes are on the crystal's structure and ground state.", "A real form can lie above another if it is made at high pressure or temperature. DFT can also misrank two forms, as r²SCAN puts rutile above anatase, and hcp Co above bcc."], "caution": "Some of these results are doubtful; see the notes after them.", "values": {"highest_mode_slope_cm-1_per_GPa": null, "highest_mode_gruneisen_parameter": null, "least_gruneisen_parameter_of_modes_from_50_cm-1": null, "modes": [{"frequency_cm-1": -94, "symmetry": "B1u", "allowed_in": "infrared", "gruneisen_parameter": null, "slope_cm-1_per_GPa": null, "kinetic_energy_and_motion": "S 79%, Sn 21%; stretches Sn–S"}, {"frequency_cm-1": -65, "symmetry": "B3u", "allowed_in": "infrared", "gruneisen_parameter": null, "slope_cm-1_per_GPa": null, "kinetic_energy_and_motion": "S 79%, Sn 21%; stretches Sn–S"}, {"frequency_cm-1": -26, "symmetry": "B1g", "allowed_in": "Raman", "gruneisen_parameter": null, "slope_cm-1_per_GPa": null, "kinetic_energy_and_motion": "Sn 100%"}, {"frequency_cm-1": 26, "symmetry": "B3g", "allowed_in": "Raman", "gruneisen_parameter": null, "slope_cm-1_per_GPa": null, "kinetic_energy_and_motion": "Sn 100%"}, {"frequency_cm-1": 104, "symmetry": "Ag", "allowed_in": "Raman", "gruneisen_parameter": null, "slope_cm-1_per_GPa": null, "kinetic_energy_and_motion": "Sn 87%"}, {"frequency_cm-1": 171, "symmetry": "B1g", "allowed_in": "Raman", "gruneisen_parameter": null, "slope_cm-1_per_GPa": null, "kinetic_energy_and_motion": "S 100%; stretches Sn–S"}, {"frequency_cm-1": 174, "symmetry": "B3g", "allowed_in": "Raman", "gruneisen_parameter": null, "slope_cm-1_per_GPa": null, "kinetic_energy_and_motion": "S 100%; stretches Sn–S"}, {"frequency_cm-1": 231, "symmetry": "B2u", "allowed_in": "infrared", "gruneisen_parameter": null, "slope_cm-1_per_GPa": null, "kinetic_energy_and_motion": "S 79%, Sn 21%"}, {"frequency_cm-1": 252, "symmetry": "Ag", "allowed_in": "Raman", "gruneisen_parameter": null, "slope_cm-1_per_GPa": null, "kinetic_energy_and_motion": "S 87%"}], "bulk_modulus_GPa": 36, "percent_change_of_axes_for_1_percent_of_volume": {"a": 0.19, "b": 0.59, "c": 0.23}}, "measured": ["Measured on SnS (gamma): bulk modulus 86 GPa.", "Measured on SnS (alpha): bulk modulus 36.6 GPa."], "structure": {"cell": {"a": 4.062, "b": 11.565, "c": 4.063}, "sites": [["Sn", "4c", 0, 0.1251, 0.25], ["S", "4c", 0, 0.3476, 0.25]], "relaxed_in": "r²SCAN+rVV10", "starting_structure": "a measured one from the Crystallography Open Database"}, "ground_state": {"method": "r²SCAN+rVV10", "program": "dft", "energy_above_hull_meV_per_atom": 23, "magnetic_order": "none"}, "notes_on_the_results": {"notes": ["An imaginary frequency means that in r²SCAN+rVV10 the crystal would distort along that vibration. Moving the atoms along the vibration at 94i cm⁻¹ would lower the space group to Cmc2_1.", "No shift counts as a value, since the structure is unstable as calculated.", "Its harmonic spectrum, by frozen waves, has a mode of 94i cm⁻¹ at Γ, so the crystal may distort at 0 K, and all of this is for the undistorted structure.", "The remaining notes are on the crystal's structure and ground state.", "The crystal lies 23 meV per atom above another structure of this formula, a measured one (COD 8104281) in space group Pnma.", "In r²SCAN+rVV10, a gap as narrow as this crystal's is often half the real one, or less."]}, "run_times": {"this_property": ["r²SCAN+rVV10 relaxation in a fixed cell, 6 runs (4 atoms, 400 k-points): from 8 s (1 step) to 14 s (4 steps) on 4 vCPUs (AMD EPYC), summing to 69 s.", "r²SCAN+rVV10 finite-difference Γ-point phonons with their ground state, 3 runs (4 atoms, 240 k-points): 13 to 21 s each on 16 vCPUs (AMD EPYC), summing to 49 s.", "Together these used 18 vCPU-minutes."]}}